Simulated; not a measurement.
{"material": "amorphous SiO₂/largely crystalline HfO₂ with an oxide layer of 50% Ta and 50% V", "family": "dipole layers between amorphous silica and largely crystalline hafnia", "design": {"dopant": "Ta", "codopant": "V", "share": 50}, "added_cations_1e14_per_cm2": {"Ta": 3.63, "V": 3.63}, "method": "Learned potentials made this structure. NEP89 quenched the two films, and PET-MAD relaxed them, and then, with every mass set to 25 u, melted the middle of the stack at 5000 K, held it at 3200 K for 4.5 ps, cooled it to 1400 K in 9 ps and then to 100 K, and relaxed it. r²SCAN at 500 eV (PAW, Γ point, dipole correction) then relaxed it for up to 12 steps, towards 0.12 eV/Å. Atoms tagged 0 stayed where the potentials put them, and those tagged 2 moved as one body. The undoped stacks' and crystalline oxides' values were calculated beforehand in the DFT code, with the same PAW files. A threshold shift is the vacuum step of a blank, which is the same stack with a layer of HfO₂, less this stack's.", "check_against_measurements": "This method missed its check: for six elements, differences between mean shifts were 0.32 V off, where 0.25 was allowed and predicting no change gives 0.44. That supports a large change's direction, and not its size. The other quantities are unchecked. No measured shift was compared for V.", "limits": "There is no silicon channel, gate metal or fixed charge, and the layer was put at the interface by hand. The potentials have no explicit long-range electrostatics. PET-MAD's energies favour large dipoles more than r²SCAN's do, so it probably exaggerates differences between layers. The slab's free faces can set its gap. The melt's height is fixed by an assumed volume for each oxide, which the added thickness mostly repeats.", "note": "This is one small glass. Its step scatters from glass to glass by 0.6 to 1.2 V, depending on the layer, so only the mean of many is a prediction. A state's shares are as the DFT code divides it among the atoms, and another division would give other shares.", "zero_of_the_shifts": "The blank only adds HfO₂ to HfO₂, which should shift nothing, yet its vacuum step lies 0.26 ± 0.05 V from that of the stack with no layer, for an unknown cause. So the zero of these shifts is unsure by about that much, and those from the blank were mostly more negative than the measured ones.", "threshold_shift_of_all_cells_V": {"mean": -0.324, "standard_error": 0.056, "cells": 124, "mean_from_the_stack_with_no_layer": -0.07}, "r2SCAN": {"vacuum_step_hafnia_less_silica_eV": -1.715, "slab_gap_eV": 2.663, "highest_filled_state_shares": {"O": 0.95, "Si": 0.0, "Hf": 0.05, "V": 0.0, "Ta": 0.0}, "lowest_empty_state_shares": {"O": 0.28, "Si": 0.0, "Hf": 0.04, "V": 0.66, "Ta": 0.02}, "threshold_shift_V": 0.613, "largest_force_left_eV_per_angstrom": 0.099, "dopants": {"Ta": {"effective_coordination_number": 5.26, "oxygen_bond_angstrom": 1.95, "share_of_its_oxygens_on_Si": 0.09, "share_of_its_oxygens_on_Hf": 0.7}, "V": {"effective_coordination_number": 3.81, "oxygen_bond_angstrom": 1.708, "share_of_its_oxygens_on_Si": 0.0, "share_of_its_oxygens_on_Hf": 0.75}}, "Si_O_Si_bridges": 44, "oxygens_on_one_Si": 8, "O_O_bonds": 0}, "structure_from_the_learned_potentials": {"cell_angstrom": [10.5, 10.5, 30.0], "elements": "O Si O Si O O Si Si O Si O Si O O O O Si O O O O Si Si O O O Si O O O O O Si O O O O Si O O O O Si O O Si Si Si O O O Si O O Si O O O O O O Si Si O O O O O Si Si Si Si O O O O O Hf O Hf O Hf O O O O Hf O O O Hf O O O Hf Hf O O O O O Hf O O O Hf O O O O O Hf Hf Hf Hf Hf Hf O O Hf O O O O Hf Hf O Hf O O Hf O Hf O O O O Hf Hf Hf O O O O V O O O O V O V O Ta O O O O O Ta V Ta Ta O O O O O O O O O", "tags": "1100011110000011101010000110011010101000100101000000110010011111111111001212111211112212122112111112212212221221121221222122121222221111221212111111111111111111111111111111", "positions_angstrom": [[10.409, 0.865, 12.241], [6.665, 1.211, 10.638], [5.775, 4.204, 5.577], [0.482, 7.724, 6.22], [7.397, 4.171, 7.587], [2.962, 3.834, 9.993], [4.513, 8.085, 11.78], [10.275, 10.282, 11.022], [5.204, 1.319, 11.32], [7.151, 4.893, 6.14], [1.87, 5.605, 8.455], [2.647, 4.184, 8.466], [4.549, 8.046, 6.478], [10.038, 4.964, 7.451], [6.883, 2.483, 9.654], [7.217, 5.379, 10.493], [6.28, 6.563, 9.906], [0.224, 9.252, 5.676], [7.382, 7.787, 9.878], [6.677, 8.81, 7.591], [5.736, 9.085, 12.17], [1.114, 0.074, 6.128], [10.056, 5.0, 5.82], [2.691, 8.866, 8.381], [0.391, 0.531, 7.496], [1.26, 4.566, 11.839], [2.733, 3.943, 11.597], [0.072, 7.45, 7.796], [1.223, 1.496, 5.347], [10.237, 5.641, 9.948], [9.154, 2.627, 13.673], [8.544, 4.627, 5.316], [2.553, 9.544, 9.843], [0.797, 4.043, 5.34], [2.885, 2.407, 12.066], [3.434, 2.932, 5.631], [6.869, 10.335, 9.783], [5.918, 7.465, 7.109], [4.088, 4.281, 7.73], [10.306, 6.548, 5.338], [0.265, 7.71, 16.155], [8.363, 1.619, 7.682], [0.286, 5.98, 8.476], [9.634, 3.176, 11.081], [2.669, 10.062, 6.182], [7.663, 5.504, 12.084], [9.507, 0.617, 8.304], [7.537, 9.067, 8.936], [5.611, 6.534, 8.401], [2.092, 7.518, 6.168], [8.942, 9.605, 8.409], [4.738, 3.371, 6.534], [7.793, 1.302, 11.832], [9.858, 0.867, 9.851], [7.131, 2.637, 8.071], [1.788, 3.089, 7.593], [9.256, 5.332, 12.318], [5.706, 2.26, 7.304], [6.842, 6.506, 6.172], [1.348, 3.035, 14.655], [1.058, 9.437, 10.489], [9.249, 2.032, 12.185], [3.095, 9.348, 13.794], [5.164, 6.767, 11.071], [3.802, 4.801, 12.433], [9.121, 9.267, 11.523], [1.652, 9.454, 14.521], [3.006, 0.597, 10.065], [3.608, 1.076, 11.52], [10.261, 4.667, 11.262], [1.808, 2.898, 5.956], [3.081, 8.616, 6.816], [8.726, 9.421, 17.122], [2.074, 8.977, 24.68], [3.242, 10.499, 12.655], [5.574, 8.975, 24.676], [9.156, 7.981, 20.926], [7.483, 1.365, 20.56], [8.152, 2.542, 18.963], [3.825, 2.578, 24.242], [5.85, 3.197, 14.91], [3.768, 6.829, 20.565], [9.001, 0.081, 20.907], [5.63, 3.572, 17.683], [3.827, 4.047, 22.851], [7.326, 4.046, 22.86], [4.38, 10.48, 16.578], [2.083, 6.534, 24.625], [3.935, 8.281, 19.081], [0.324, 4.05, 22.864], [7.324, 2.573, 24.247], [8.86, 2.857, 21.254], [1.081, 6.14, 18.438], [9.074, 6.533, 24.632], [2.01, 4.414, 19.004], [2.258, 9.497, 19.238], [9.305, 6.796, 18.875], [3.506, 1.668, 15.908], [0.106, 3.806, 19.416], [2.078, 3.726, 24.672], [7.328, 1.321, 22.661], [8.947, 9.282, 19.347], [3.833, 6.576, 22.666], [0.317, 1.324, 22.666], [6.145, 1.034, 16.508], [5.577, 5.165, 23.148], [0.322, 9.296, 22.866], [7.327, 6.574, 22.67], [9.136, 5.395, 21.031], [3.823, 9.296, 22.86], [9.072, 3.725, 24.68], [7.579, 8.863, 12.726], [9.957, 2.802, 15.428], [3.826, 7.827, 24.253], [0.697, 9.71, 16.24], [0.324, 7.829, 24.26], [9.074, 5.166, 23.156], [2.34, 0.276, 20.766], [5.576, 1.282, 24.612], [7.324, 7.826, 24.256], [3.823, 1.321, 22.66], [7.211, 10.483, 19.084], [7.326, 9.293, 22.862], [5.576, 6.532, 24.626], [0.252, 6.704, 20.462], [0.323, 2.578, 24.25], [10.431, 1.008, 16.081], [5.575, 10.409, 23.143], [0.326, 6.576, 22.674], [9.072, 8.977, 24.684], [2.073, 10.413, 23.149], [5.572, 3.724, 24.673], [7.48, 6.653, 20.544], [2.455, 9.851, 17.191], [7.229, 8.04, 19.063], [3.491, 3.111, 19.684], [2.073, 1.286, 24.617], [9.073, 10.413, 23.15], [4.004, 1.398, 20.548], [2.077, 5.166, 23.15], [1.911, 7.948, 20.538], [9.07, 1.283, 24.623], [5.613, 0.077, 20.988], [5.465, 5.441, 21.015], [8.949, 3.741, 19.872], [3.469, 7.944, 13.023], [4.282, 0.251, 18.829], [7.487, 6.995, 12.676], [5.778, 2.654, 20.523], [6.47, 2.676, 16.363], [7.55, 9.086, 14.756], [7.471, 8.577, 16.388], [3.936, 5.484, 19.0], [5.386, 4.19, 19.434], [5.61, 7.916, 20.829], [5.86, 9.022, 17.229], [4.251, 9.567, 14.903], [7.27, 4.886, 19.426], [3.62, 4.385, 15.235], [5.094, 4.762, 13.873], [2.638, 3.131, 15.732], [9.984, 6.37, 17.115], [5.689, 9.214, 19.376], [2.027, 5.416, 20.923], [0.342, 9.428, 18.629], [8.108, 6.983, 16.486], [8.112, 2.92, 16.328], [10.057, 4.724, 16.313], [1.932, 3.487, 17.266], [3.645, 8.668, 10.584], [5.432, 6.333, 14.517], [6.721, 4.468, 12.851]]}, "structure_after_r2SCAN": {"cell_angstrom": [10.5, 10.5, 30.0], "elements": "O Si O Si O O Si Si O Si O Si O O O O Si O O O O Si Si O O O Si O O O O O Si O O O O Si O O O O Si O O Si Si Si O O O Si O O Si O O O O O O Si Si O O O O O Si Si Si Si O O O O O Hf O Hf O Hf O O O O Hf O O O Hf O O O Hf Hf O O O O O Hf O O O Hf O O O O O Hf Hf Hf Hf Hf Hf O O Hf O O O O Hf Hf O Hf O O Hf O Hf O O O O Hf Hf Hf O O O O V O O O O V O V O Ta O O O O O Ta V Ta Ta O O O O O O O O O", "tags": "1100011110000011101010000110011010101000100101000000110010011111111111001212111211112212122112111112212212221221121221222122121222221111221212111111111111111111111111111111", "positions_angstrom": [[10.495, 0.805, 12.223], [6.721, 1.203, 10.655], [5.775, 4.204, 5.577], [0.482, 7.724, 6.22], [7.397, 4.171, 7.587], [2.957, 3.794, 9.985], [4.599, 8.041, 11.762], [10.338, 10.23, 11.004], [5.28, 1.302, 11.377], [7.151, 4.893, 6.14], [1.87, 5.605, 8.455], [2.647, 4.184, 8.466], [4.549, 8.046, 6.478], [10.038, 4.964, 7.451], [6.902, 2.472, 9.658], [7.292, 5.352, 10.434], [6.333, 6.534, 9.878], [0.224, 9.252, 5.676], [7.421, 7.768, 9.854], [6.677, 8.81, 7.591], [5.828, 9.026, 12.186], [1.114, 0.074, 6.128], [10.056, 5.0, 5.82], [2.691, 8.866, 8.381], [0.391, 0.531, 7.496], [1.323, 4.54, 11.866], [2.786, 3.899, 11.592], [0.072, 7.45, 7.796], [1.223, 1.496, 5.347], [10.272, 5.612, 9.957], [9.289, 2.555, 13.673], [8.544, 4.627, 5.316], [2.622, 9.515, 9.855], [0.797, 4.043, 5.34], [2.946, 2.369, 12.084], [3.434, 2.932, 5.631], [6.885, 10.321, 9.804], [5.918, 7.465, 7.109], [4.088, 4.281, 7.73], [10.306, 6.548, 5.338], [0.542, 7.525, 16.176], [8.363, 1.619, 7.682], [0.286, 5.98, 8.476], [9.744, 3.122, 11.068], [2.669, 10.062, 6.182], [7.727, 5.44, 12.027], [9.507, 0.617, 8.304], [7.537, 9.067, 8.936], [5.611, 6.534, 8.401], [2.092, 7.518, 6.168], [8.942, 9.605, 8.409], [4.738, 3.371, 6.534], [7.88, 1.287, 11.819], [9.905, 0.823, 9.849], [7.131, 2.637, 8.071], [1.788, 3.089, 7.593], [9.308, 5.255, 12.315], [5.706, 2.26, 7.304], [6.842, 6.506, 6.172], [1.523, 2.801, 14.664], [1.134, 9.388, 10.509], [9.349, 1.981, 12.171], [3.234, 9.274, 13.813], [5.238, 6.721, 11.06], [3.888, 4.752, 12.396], [9.186, 9.216, 11.516], [1.811, 9.373, 14.571], [3.079, 0.561, 10.111], [3.687, 1.039, 11.56], [10.335, 4.626, 11.259], [1.808, 2.898, 5.956], [3.081, 8.616, 6.816], [8.981, 9.218, 17.115], [2.356, 8.708, 24.677], [3.368, 10.464, 12.714], [5.856, 8.706, 24.672], [9.408, 7.724, 20.938], [7.777, 1.113, 20.555], [8.446, 2.275, 18.952], [4.107, 2.308, 24.239], [6.039, 3.165, 14.882], [4.026, 6.599, 20.562], [9.273, -0.18, 20.907], [5.846, 3.395, 17.67], [4.109, 3.778, 22.848], [7.609, 3.776, 22.857], [4.618, 10.314, 16.576], [2.365, 6.265, 24.621], [4.195, 8.057, 19.075], [0.606, 3.781, 22.86], [7.606, 2.304, 24.243], [9.139, 2.602, 21.261], [1.356, 5.891, 18.435], [9.356, 6.264, 24.628], [2.286, 4.178, 19.005], [2.519, 9.272, 19.234], [9.591, 6.6, 18.875], [3.767, 1.495, 15.836], [0.384, 3.55, 19.417], [2.36, 3.456, 24.668], [7.61, 1.051, 22.657], [9.216, 9.021, 19.348], [4.115, 6.306, 22.662], [0.599, 1.055, 22.662], [6.357, 0.9, 16.421], [5.859, 4.895, 23.145], [0.604, 9.026, 22.863], [7.609, 6.304, 22.666], [9.42, 5.136, 21.019], [4.105, 9.026, 22.856], [9.354, 3.455, 24.676], [7.67, 8.784, 12.728], [10.126, 2.625, 15.42], [4.108, 7.557, 24.249], [0.884, 9.559, 16.306], [0.606, 7.559, 24.256], [9.356, 4.896, 23.152], [2.634, 0.011, 20.778], [5.858, 1.012, 24.609], [7.607, 7.556, 24.253], [4.105, 1.051, 22.657], [7.492, 10.236, 19.079], [7.609, 9.023, 22.858], [5.858, 6.262, 24.622], [0.524, 6.452, 20.475], [0.605, 2.308, 24.247], [10.586, 0.843, 16.105], [5.858, 10.14, 23.14], [0.609, 6.307, 22.671], [9.354, 8.707, 24.681], [2.355, 10.143, 23.145], [5.854, 3.454, 24.669], [7.759, 6.399, 20.535], [2.677, 9.749, 17.214], [7.489, 7.785, 19.044], [3.766, 2.88, 19.72], [2.355, 1.016, 24.613], [9.355, 10.144, 23.146], [4.289, 1.15, 20.551], [2.36, 4.897, 23.146], [2.171, 7.704, 20.523], [9.353, 1.013, 24.62], [5.889, -0.187, 20.984], [5.733, 5.186, 21.014], [9.226, 3.479, 19.868], [3.551, 7.888, 12.996], [4.565, 0.031, 18.828], [7.559, 6.928, 12.63], [6.06, 2.381, 20.498], [6.655, 2.556, 16.309], [7.758, 8.903, 14.772], [7.723, 8.362, 16.394], [4.198, 5.255, 19.013], [5.639, 3.942, 19.45], [5.879, 7.664, 20.816], [6.116, 8.827, 17.225], [4.422, 9.414, 14.908], [7.547, 4.62, 19.441], [3.749, 4.231, 15.177], [5.191, 4.686, 13.827], [2.841, 2.922, 15.699], [10.276, 6.17, 17.113], [5.961, 8.976, 19.367], [2.303, 5.17, 20.926], [0.598, 9.214, 18.629], [8.377, 6.775, 16.482], [8.297, 2.818, 16.334], [10.343, 4.535, 16.286], [2.234, 3.231, 17.282], [3.744, 8.642, 10.562], [5.529, 6.256, 14.461], [6.778, 4.383, 12.757]]}, "run_times": ["melt and quench of 2 cells with the learned potential PET-MAD, 64 runs (172 atoms): 1,992 to 7,139 s each on 4 vCPUs (AMD EPYC, Intel Xeon).", "r²SCAN relaxation, 128 runs (172 atoms): 123 to 1,000 s each on 16 vCPUs (AMD EPYC, Intel Xeon).", "HSE06 single point, 4 runs (172 atoms): 624 to 1,039 s each on 16 vCPUs (AMD EPYC, Intel Xeon)."]}